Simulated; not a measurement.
{"property": "binding energies and charge levels of a defect pair", "host": "rock-salt MgO", "formula": "MgO", "space_group": "Fm-3m", "defect": "Na on a site of Mg next to an interstitial H", "symbol": "Na_Mg–H_i", "method": "The defects' values and the gaps are calculated by DFT, and not measured. The main ones are the hybrid HSE06's, with PBE0's and r²SCAN's beside them where those were obtained. The program is the DFT code (and for some runs version 0.2.0), a plane-wave PAW code, at 420 eV, with one mean-value k-point in each supercell. In every functional the cell is held at r²SCAN's lattice, and the host's sites and the distances between them are r²SCAN's. At each charge r²SCAN relaxed many starts in the small cell (sites, bonds made or broken, spins and random moves), and the best of those in the main cell. HSE06 then relaxed the best few at the charges that might be stable, with further starts where a carrier might settle on one atom. PBE0, whose gap is wider, relaxed HSE06's lowest states again. Charged cells have Kumagai and Oba's correction (Phys. Rev. B 89, 195205), by our own code, with the static permittivity. Band edges are the perfect crystal's in the same functional, a hybrid's from a coarse mesh plus r²SCAN's change to a fine one, and they aren't shifted to the measured gap. As a check of the size, r²SCAN's lowest structures were relaxed again in the large cell. There is no spin–orbit coupling, dispersion term or vibrational energy. Each run's spin is collinear and fixed. Open shells with no net spin were tried only on dangling bonds in a covalent crystal, or where some moments had turned over by themselves. Holes on separate anions were mostly tried only with parallel spins, so their net spin is undecided.", "known_error": "Against 60 measured levels of pairs, most of them in Si and none a deep one in an oxide, this method's HSE06 missed by 0.09 eV on average and by at most 0.42, so close levels or spins may be in the wrong order, and 14 of the 60 came out metastable or at or beyond a band's edge. Against 18 measured binding energies HSE06 missed by 0.21 eV on average and by at most 0.74, nearly always binding too strongly. Other functionals' values weren't checked against measurements. Levels in wide-gap oxides and nitrides are probably less sure, since they move with the share of exact exchange. The large cell moved about 95% of r²SCAN's levels and bindings by 0.09 eV or less, though it tends to move a layered host's further. Searching 61 defects again, with three times the random moves, found a lower state in HSE06 for 5 of them, by 0.2 to 0.5 eV, and at 7 of 183 stable charges.", "definitions": "The two parts are nearest neighbours of their kinds of site, and an interstitial lies beside its partner or on an atom beside it. A binding energy is the separate parts' energy less the pair's, so it's positive where they attract. At a fixed charge the parts share it in the cheapest way that their counted states allow, which may leave a hole (h⁺) or an electron (e⁻) to the crystal. At a given Fermi level each has its own stable charge, and electrons come and go at that level. A neutral defect is the lowest of its neutral state and its charged ones with their carriers given to the crystal, at the band's edge or self-trapped. Each charge has the lowest sites, shape and spin that were found for it, so a level may join states on unlike sites. Levels are thermodynamic. Stable charges, structures and unlabelled values are HSE06's. A level at or just beyond an edge is of a localised state, and may lie inside the real gap, above all where HSE06's is too narrow. Another functional's values are for the same charges, from its own valence band, and may lie outside its own gap. They're left out where no such state was obtained in it, or its lowest isn't counted. A state isn't counted if a carrier has over 30% of its weight spread on the far half of the atoms, so shallow, hydrogen-like levels are missing, and such a donor or acceptor shows as charged across the gap. Nor is one in which the host breaks down at an extreme charge, by joining its anions with more holes than the parts bring or by further atoms leaving their sites, though most that have a milder charge's shape do count, as do most pairs with v_O at +2. Such states weren't searched in full. A state's energy is its cell's less the perfect cell's, with its electrons exchanged at the valence band's top and no reservoir for its atoms. Its nearest atoms are in Å from its middle. An atom's moment is the spin in its share of the cell, which can be a neighbour's dangling bond's. A small v is a vacancy.", "notes_with_values_in_HSE06_unless_they_name_another_method": [], "band_gap_eV": {"HSE06": 6.54, "PBE0": 7.28, "r2SCAN": 5.68}, "binding_energies": {"at_fixed_charge": [{"reaction": "Na_Mg(-1) + H_i(+1) → Na_Mg–H_i(0)", "binding_eV": {"HSE06": 0.83, "PBE0": 0.83, "r2SCAN": 0.85, "r2SCAN_in_the_large_cell": 0.84}}, {"reaction": "Na_Mg(-1) + H_i(-1) → Na_Mg–H_i(-2)", "binding_eV": {"HSE06": -0.28, "PBE0": -0.28, "r2SCAN": -0.29, "r2SCAN_in_the_large_cell": -0.27}}], "by_fermi_level_in_HSE06": [{"fermi_level": "the valence band's top", "reaction": "Na_Mg(0) + H_i(+1) + e⁻ → Na_Mg–H_i(0)", "binding_eV": {"HSE06": 0.55}}, {"fermi_level": "mid-gap", "reaction": "Na_Mg(-1) + H_i(+1) → Na_Mg–H_i(0)", "binding_eV": {"HSE06": 0.83}}, {"fermi_level": "the conduction band's bottom", "reaction": "Na_Mg(-1) + H_i(-1) → Na_Mg–H_i(-2)", "binding_eV": {"HSE06": -0.28}}], "between_neutral_defects_in_HSE06": {"binding_eV": {"HSE06": 6.07}, "with_their_carriers_in_the_crystal": []}}, "stable_charges_in_HSE06": [0, -2], "charge_transition_levels": [{"transition": "(0/-2)", "above_valence_band_eV": {"HSE06": 5.4, "PBE0": 5.79, "r2SCAN": 4.59, "r2SCAN_in_the_large_cell": 4.58}, "below_conduction_band_in_HSE06_eV": 1.14}], "levels_of_metastable_charges_between": [{"transition": "(0/-1)", "above_valence_band_eV": {"HSE06": 6.2, "r2SCAN": 5.23}, "below_conduction_band_in_HSE06_eV": 0.34}, {"transition": "(-1/-2)", "above_valence_band_eV": {"HSE06": 4.6, "r2SCAN": 3.96}, "below_conduction_band_in_HSE06_eV": 1.94}], "parts_alone": {"Na_Mg": {"stable_charges_in_HSE06": [0, -1], "charge_transition_levels": [{"transition": "(0/-1)", "above_valence_band_eV": {"HSE06": 0.28, "PBE0": 0.64}, "below_conduction_band_in_HSE06_eV": 6.26}]}, "H_i": {"stable_charges_in_HSE06": [1, -1], "charge_transition_levels": [{"transition": "(+1/-1)", "above_valence_band_eV": {"HSE06": 4.84, "PBE0": 5.23, "r2SCAN": 4.03, "r2SCAN_in_the_large_cell": 4.02}, "below_conduction_band_in_HSE06_eV": 1.7}], "levels_of_metastable_charges_between": [{"transition": "(+1/0)", "above_valence_band_eV": {"HSE06": 5.52, "r2SCAN": 4.54}, "below_conduction_band_in_HSE06_eV": 1.02}, {"transition": "(0/-1)", "above_valence_band_eV": {"HSE06": 4.17, "r2SCAN": 3.51}, "below_conduction_band_in_HSE06_eV": 2.37}]}}, "states": [{"method": "HSE06", "charge": 2, "stable_for_fermi_levels_eV": null, "net_spin_μB": 2, "structure": "One Na lies on a 6-fold site of Mg, with 1 H at 1.82 Å and 6 O at 2.12 to 2.36 Å. One H lies between the sites, with 1 O at 0.96 Å. Those two atoms are 1.82 Å apart. Its largest moments, in μB, are 0.51 on O, 0.47 on O, 0.36 on O and 0.31 on O.", "energy_eV": {"HSE06": 425.816}, "of_which_Kumagai_Oba_correction_eV": 0.613}, {"method": "HSE06", "charge": 1, "stable_for_fermi_levels_eV": null, "net_spin_μB": 1, "structure": "One Na lies on a 6-fold site of Mg, with 1 H at 1.81 Å and 6 O at 2.13 to 2.36 Å. One H lies between the sites, with 1 O at 0.96 Å. Those two atoms are 1.81 Å apart. Its largest moments, in μB, are 0.49 on O and 0.33 on O.", "energy_eV": {"HSE06": 425.396}, "of_which_Kumagai_Oba_correction_eV": 0.153}, {"method": "HSE06", "charge": 0, "stable_for_fermi_levels_eV": [0.0, 5.4], "net_spin_μB": 0, "structure": "One Na lies on a 6-fold site of Mg, with 1 H at 1.80 Å and 6 O at 2.09 to 2.35 Å. One H lies between the sites, with 1 O at 0.96 Å. Those two atoms are 1.80 Å apart.", "energy_eV": {"HSE06": 425.317}, "of_which_Kumagai_Oba_correction_eV": 0, "nearest_atoms": ["Na 0.26 0.82 0.25", "H -0.26 -0.82 -0.25", "O 0.21 -1.53 0.20", "Mg -2.08 -1.50 0.23", "Mg 0.23 -1.50 -2.08", "O 0.20 2.91 0.19", "O 2.42 0.64 0.19", "O 0.20 0.64 2.41", "O 0.20 0.59 -1.98", "O -1.98 0.59 0.19", "O -1.88 -1.47 -1.88", "Mg -1.88 0.63 -1.89", "Mg 0.19 -1.43 2.37", "Mg 2.37 -1.43 0.19", "Mg 2.30 2.76 0.19", "Mg 0.20 2.76 2.29", "Mg 0.18 -3.62 0.18", "Mg 2.29 0.65 2.29", "Mg 0.20 2.75 -1.89", "Mg -1.89 2.75 0.19"], "next_state_found": {"method": "HSE06", "higher_by_eV": {"HSE06": 0.02}, "net_spin_μB": 0, "structure": "One H lies between the sites, with 1 O at 0.96 Å. One Na lies on a 6-fold site of Mg, with 1 H at 1.76 Å and 6 O at 2.07 to 2.38 Å. Those two atoms are 1.76 Å apart."}}, {"method": "HSE06", "charge": -1, "stable_for_fermi_levels_eV": null, "net_spin_μB": 1, "structure": "One Na lies on a 6-fold site of Mg, with 1 H at 1.84 Å and 6 O at 2.18 to 2.30 Å. One H lies between the sites, with 1 Na at 1.84 Å, 3 Mg at 1.86 Å and 4 O at 1.95 to 2.00 Å. Those two atoms are 1.84 Å apart. Its largest moments, in μB, are 0.53 on H, 0.11 on O, 0.11 on O, 0.11 on O and 0.10 on O.", "energy_eV": {"HSE06": 431.519}, "of_which_Kumagai_Oba_correction_eV": 0.191}, {"method": "HSE06", "charge": -2, "stable_for_fermi_levels_eV": [5.4, 6.54], "net_spin_μB": 0, "structure": "One H lies between the sites, with 4 Mg at 1.77 Å and 4 O at 2.08 to 2.11 Å. One Na lies on a 6-fold site of Mg, with 6 O at 2.22 Å. Those two atoms are 4.53 Å apart.", "energy_eV": {"HSE06": 436.122}, "of_which_Kumagai_Oba_correction_eV": 0.712, "nearest_atoms": ["H 1.56 0.51 1.56", "Na -1.56 -0.51 -1.56", "Mg 0.53 -0.49 0.53", "Mg 0.56 1.54 2.60", "Mg 2.60 1.54 0.56", "Mg 2.59 -0.49 2.60", "O 0.38 1.75 0.38", "O 2.82 -0.68 0.40", "O 0.39 -0.67 2.83", "O 2.78 1.72 2.79", "O -1.55 -2.73 -1.56", "O 0.66 -0.52 -1.57", "O -1.61 1.71 -1.61", "O -1.57 -0.52 0.66", "O -1.57 -0.52 -3.78", "O -3.78 -0.52 -1.57", "Mg 0.50 1.58 -1.59", "Mg -1.59 1.59 0.50"], "next_state_found": {"method": "HSE06", "higher_by_eV": {"HSE06": 0.15}, "net_spin_μB": 0, "structure": "One Na lies on a 6-fold site of Mg, with 1 H at 1.87 Å, 6 O at 2.24 to 2.33 Å and 3 Mg at 2.89 Å. One H lies between the sites, with 3 Mg at 1.72 Å and 1 Na at 1.87 Å. Those two atoms are 1.87 Å apart."}}], "search": {"charges_tried": [-4, -3, -2, -1, 0, 1, 2], "r2SCAN_relaxations_in_the_small_cell": 280, "r2SCAN_relaxations_in_the_main_cell": 22, "HSE06_relaxations": 16}, "host_crystal": {"lattice": "relaxed in r²SCAN", "primitive_cell_Å": ["2.1022 -2.1022 0.0000", "-2.1022 0.0000 -2.1022", "2.1022 2.1022 0.0000"], "atoms_Å": ["Mg 0.0000 0.0000 0.0000", "O 2.1022 0.0000 0.0000"], "static_permittivity_in_r2SCAN_xx_yy_zz": [9.8, 9.8, 9.8], "supercells": {"small": {"atoms": 78, "nearest_image_Å": 9.9}, "main": {"atoms": 160, "nearest_image_Å": 12.6, "matrix": [[1, 4, 5], [-1, -2, 3], [3, -2, -1]], "k_point": [0.23, -0.23, -0.25]}, "large": {"atoms": 350, "nearest_image_Å": 16}}}, "run_times": ["search of many r²SCAN relaxations, four at a time, in the small cell, 10 runs (78 to 79 atoms): 345 to 858 s each on 16 vCPUs (AMD EPYC).", "r²SCAN relaxation, in the main cell, 23 runs: 43 to 145 s each on 8 vCPUs (AMD EPYC).", "HSE06 band edges, in the primitive cell (2 atoms): 10 s on 32 vCPUs (AMD EPYC).", "r²SCAN band edges, in the primitive cell, 2 runs (2 atoms): 6 to 21 s each on 32 vCPUs (AMD EPYC).", "HSE06 relaxation, in the main cell, 17 runs: 5 to 28 s each on one H100.", "r²SCAN relaxation, in the large cell, 3 runs: 5 to 6 s each on one H100.", "PBE0 relaxation, in the main cell, 4 runs: 5 to 11 s each on one H100.", "PBE0 band edges, in the primitive cell (2 atoms): 7 s on 32 vCPUs (AMD EPYC)."]}